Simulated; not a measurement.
{"property": "core-level binding energies and their shifts (XPS)", "surface": "Si(100)-(2×1), with one OH and one H on each dimer, and every OH on the same side of the row", "species": "MeSO3H (methanesulfonic acid), adsorbed whole. No atom of it is within bonding distance of the surface. It donates 1 hydrogen bond and accepts 1 hydrogen bond.", "structure_from": "r²SCAN+rVV10 in our DFT code relaxed it, after a search with a learned potential. It's the lowest structure found in which the adsorbate stays whole, but the search also met a lower product of a reaction. In that functional it lies at -0.95 eV from the clean slab and the free adsorbate.", "series": ["Core levels after adsorption of MeSO3H on Si(100), changing how the surface is ended"], "slab": "The slab was cut from the bulk crystal, with 7 atomic layers and an H-capped back. The lowest 2 layers and their H are held. The best arrangements from annealing with the learned potential PET-MAD-S were at most 0.01 eV lower in DFT. Here its cell has 56 Si, 28 H, 7 O, C and S in all, on 1.18 nm², which makes 0.85 of the added species per nm². The clean face is metastable, as a rearranged form of a slab of 84 atoms lies about 0.8 eV lower in r²SCAN+rVV10.", "definition": "A binding energy is the energy that takes one electron out of that atom's core shell, with the other electrons relaxed and the nuclei held, as in the main line of an X-ray photoelectron spectrum (XPS). It counts from the clean face's vacuum level, with the substrate's own lines held where they are on the clean face, as spectra are aligned in practice. A measured spectrum counts from the sample's Fermi level, and so lies several eV lower, so it's the distances between the lines here, the substrate's included, that compare with one. A shift is this line less the other, so that a positive one is a higher binding energy. Its initial-state part is the change in the depth of the shell's Kohn–Sham level without a hole, and its final-state part is the rest, which is negative where the hole is better screened. Satellites, multiplets and vibrations are left out.", "method": "Plane-wave PAW DFT in VASP 6.6.1, in r²SCAN, HSE06 and PBEsol, all on that one structure, with a cutoff of 450 eV, real-space projectors, Gaussian smearing of 0.05 eV, a shifted 2×2 mesh, and the Coulomb kernel cut off across the vacuum. The PAW files are Si_GW, H, O, C and S_GW. Each energy is the difference of two self-consistent total energies, with and without the hole (ΔSCF). The hole is spherical and has no spin, and the rest of the core is frozen. The runs have no spin. The electron leaves the slab. Our own classical correction turns the thin slab, with a hole in every cell, into a thick solid with one hole. It treats the hole as a charge in a layered dielectric (after Komsa and Pasquarello, Phys. Rev. Lett. 110, 095505, 2013), whose permittivity is the slab's own answer to a field in r²SCAN. With a hole the bands' fillings are held, with few or no empty bands, so VASP's warnings of too few bands and of their order are expected. The energy is minimised until a step gains under 3 meV, or for at most 16 steps (twice, if those still gain over 30), in PBEsol from the ground state's orbitals, and then in each other functional from the last one's. That aims at the state which grows out of the ground state, though where the hole pulls an empty level down, electrons can drift into it. HSE06 took one point of that mesh, plus r²SCAN's change from there to the whole mesh. Charges are Bader's, from critic2, and count the hole's own. They're only a rough guide to a shift, since a hole makes its atom's basin swell, and the border between two atoms of one element moves easily. So a species' gain of Bader electrons overstates what the hole draws from the slab, most of all where its atom is bonded to the surface. A bond here is a distance within about 0.4 Å of the sum of two covalent radii.", "scale": "The calculation gives only differences, so each functional is made to match one measured line of each element, which no shift depends on: S 2p3/2 at 170.2 eV in H2S gas (as given by Jolly, 1980); O 1s at 539.9 eV in H2O gas (as given by Ozaki et al., 2016); C 1s at 290.84 eV in CH4 gas (as given by Wang and Chong, 2025); Si 2p3/2 at 107.1 eV in SiH4 gas (our estimate from the 107.3 eV that Ozaki et al., 2016 give for Si 2p, which we take for the doublet's centre).", "known_errors": "Our lab check was on bare and ended faces of Si, Ge, diamond and SiC, small organic molecules on Si and Ge, and bare III–V faces. r²SCAN missed 31 measured shifts between two lines of one element in one sample by 0.12 eV on average, or 25% of their mean size (HSE06 by 0.12 eV and PBEsol by 0.14 eV), and by 0.6 at most, and had the right sign in 24 of the 25 of 0.2 eV or more. It missed 6 distances between lines of unlike elements by 0.17 eV on average, or 0.06% (HSE06 by 0.16 eV and PBEsol by 0.24 eV), and by 0.3 at most. In a change of those from one species or surface to another it missed by 0.23 eV, or 25% of the changes' mean size. That met our own marks. It had no case like this one, with such a species on this sort of substrate, so these values' errors may be larger. On the molecules by which we chose the PAW files, r²SCAN's shifts differed on average from those of all-electron PySCF, whose whole core relaxes, by 0.29 eV for S (6%; 6 molecules; 0.05 eV in the final-state part alone), 0.03 eV for O (2%; 8 molecules; 0.05 eV in the final-state part alone), 0.05 eV for C (1%; 10 molecules; 0.03 eV in the final-state part alone) and 0.18 eV for Si (7%; 6 molecules; 0.11 eV in the final-state part alone). In tests on a few insulators and semiconductors, a line moved by 0.03 eV on average and 0.16 at most with the holes twice as far apart, at the same coverage (21 holes, in PBEsol); by 0.03 eV on average and 0.10 at most with a thicker slab (9 holes, in PBEsol); by 0.01 eV on average and 0.08 at most with a finer k-mesh (15 holes, in PBEsol); by 0.03 eV on average and 0.13 at most with a cutoff of 600 eV and exact projectors (9 holes, in r²SCAN). No shift of a surface species from a free molecule was checked against measurements, and such a one also has the error of the face's vacuum level. The lines are for this coverage, and include the field of the species in the other cells. In three PBEsol tests outside metals, a quarter of the coverage moved a line by 0.14 to 0.37 eV, or 14 to 27% of the species' change to the vacuum level. A line also depends on its structure: bonds 0.02 Å shorter moved one molecule's Hf 4f by 0.22 eV.", "substrate": {"about": "Its own lines are of a hole on one atom near the clean slab's middle, which is only 6 Å under its outermost atoms, moved by their initial-state shifts to the mean of that element's atoms there.", "binding_energy_eV": {"Si 2p3/2": {"r²SCAN": 103.57, "HSE06": 103.68, "PBEsol": 103.71}}, "standard_deviation_of_those_atoms'_levels_in_r²SCAN_eV": {"Si": 0.15}, "electronic_permittivity_in_the_slab's_middle_in_r²SCAN": 11.2, "change_of_the_vacuum_level_from_the_clean_face's_in_r²SCAN_eV": -0.27}, "lines": [{"line": "S 2p3/2", "atom": "S1", "which_is": "S in MeSO3H (which has no bond to the surface), bonded to 3 O and C", "atoms_like_it_with_itself": 1, "bond_lengths_ang": {"O": [1.44, 1.44, 1.54], "C": [1.76]}, "hydrogen_bonds": ["accepted from O, 2.55 Å from the H"], "height_over_the_clean_face's_outermost_heavy_atom_ang": 1.9, "binding_energy_eV": {"r²SCAN": 173.56, "HSE06": 173.77, "PBEsol": 173.17}, "shifts": [{"from": "free MeSO3H's S bonded to 3 O and C", "eV": {"r²SCAN": -1.3, "HSE06": -1.3, "PBEsol": -1.38}, "initial-state_part_in_r²SCAN_eV": 0.22, "final-state_part_in_r²SCAN_eV": -1.52}], "in_r²SCAN": {"bader_charge_without_and_with_the_hole_e": [3.19, 2.32], "species'_gain_of_bader_electrons_with_the_hole": 0.12, "correction_for_the_hole's_images_already_included_eV": 3.2}}, {"line": "O 1s", "atom": "O2", "which_is": "O in MeSO3H (which has no bond to the surface), bonded to S", "atoms_like_it_with_itself": 2, "bond_lengths_ang": {"S": [1.44]}, "hydrogen_bonds": ["accepted from O, 1.86 Å from the H"], "height_over_the_clean_face's_outermost_heavy_atom_ang": 2.4, "binding_energy_eV": {"r²SCAN": 537.19, "HSE06": 537.2, "PBEsol": 537.21}, "shifts": [{"from": "free MeSO3H's O bonded to S", "eV": {"r²SCAN": -1.25, "HSE06": -1.24, "PBEsol": -1.31}, "initial-state_part_in_r²SCAN_eV": 0.21, "final-state_part_in_r²SCAN_eV": -1.46}], "in_r²SCAN": {"bader_charge_without_and_with_the_hole_e": [-1.33, -0.74], "species'_gain_of_bader_electrons_with_the_hole": 0.11, "correction_for_the_hole's_images_already_included_eV": 3.24}}, {"line": "C 1s", "atom": "C3", "which_is": "C in MeSO3H (which has no bond to the surface), bonded to 3 H and S", "atoms_like_it_with_itself": 1, "bond_lengths_ang": {"H": [1.09, 1.09, 1.09], "S": [1.76]}, "height_over_the_clean_face's_outermost_heavy_atom_ang": 3.0, "binding_energy_eV": {"r²SCAN": 291.04, "HSE06": 291.12, "PBEsol": 290.95}, "shifts": [{"from": "free MeSO3H's C bonded to 3 H and S", "eV": {"r²SCAN": -1.09, "HSE06": -1.09, "PBEsol": -1.15}, "initial-state_part_in_r²SCAN_eV": 0.09, "final-state_part_in_r²SCAN_eV": -1.18}], "in_r²SCAN": {"bader_charge_without_and_with_the_hole_e": [-0.19, -1.21], "species'_gain_of_bader_electrons_with_the_hole": 0.08, "correction_for_the_hole's_images_already_included_eV": 3.39}}, {"line": "O 1s", "atom": "O4", "which_is": "O in MeSO3H (which has no bond to the surface), bonded to H and S", "atoms_like_it_with_itself": 1, "bond_lengths_ang": {"H": [1.05], "S": [1.54]}, "hydrogen_bonds": ["donated to O, 1.45 Å from the H"], "height_over_the_clean_face's_outermost_heavy_atom_ang": 2.1, "binding_energy_eV": {"r²SCAN": 538.18, "HSE06": 538.2, "PBEsol": 538.09}, "shifts": [{"from": "free MeSO3H's O bonded to H and S", "eV": {"r²SCAN": -2.12, "HSE06": -2.12, "PBEsol": -2.16}, "initial-state_part_in_r²SCAN_eV": -0.5, "final-state_part_in_r²SCAN_eV": -1.62}], "in_r²SCAN": {"bader_charge_without_and_with_the_hole_e": [-1.33, -0.76], "species'_gain_of_bader_electrons_with_the_hole": 0.13, "correction_for_the_hole's_images_already_included_eV": 3.2}}], "agreement_of_the_functionals": {"shifts_whose_sign_they_agree_on": 4, "shifts_whose_sign_they_disagree_on": 0, "their_mean_span": "0.06 eV, or 5% of the shifts' mean size"}, "clean_face's_top_atoms'_binding_energies_in_r²SCAN_eV": ["O bonded to H and Si, 0.0 Å deep: 536.60"], "structure": {"about": "In Å, with z along the outward normal. The atoms with lines are numbered, and the rest of the species and the slab's nearest atoms follow.", "cell_ang": [[10.872, 0.0, 0.0], [0.0, 10.872, 0.0], [0.0, 0.0, 25.0]], "atoms": ["S1 0.00 0.00 0.00", "O2 -1.28 -0.46 0.47", "C3 1.24 -0.62 1.09", "O4 0.10 1.53 0.19", "O 0.36 -0.33 -1.36", "H 2.21 -0.25 0.75", "H 1.20 -1.71 1.03", "H 1.01 -0.28 2.09", "H 0.40 1.97 -0.71", "O 0.82 2.53 -1.97", "H -2.16 -0.74 -1.15", "H 1.41 3.30 -1.85", "O -2.64 -0.91 -1.98", "H 3.11 -0.28 -2.08", "Si 1.02 1.79 -3.50", "H 0.27 -3.15 -2.08", "Si -1.85 -1.06 -3.43", "Si 2.68 0.04 -3.48", "Si -0.08 -2.71 -3.46"]}, "run_times": ["the ground state of a slab in VASP, in PBEsol and then r²SCAN, with its answer to a field (93 atoms): 477 s on 16 vCPUs (AMD EPYC).", "the ground state of a slab in VASP, in PBEsol and then r²SCAN and then HSE06 (93 atoms): 712 s on 16 vCPUs (AMD EPYC).", "a core hole of a slab in VASP, in PBEsol and then r²SCAN, 4 runs (93 atoms): 340 to 427 s each on 16 vCPUs (AMD EPYC, Intel Xeon).", "a core hole of a slab in VASP, in PBEsol and then r²SCAN and then HSE06, 4 runs (93 atoms): 395 to 545 s each on 16 vCPUs (AMD EPYC, Intel Xeon)."]}